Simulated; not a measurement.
{"formula": "C10H22O2", "space_group": "P2_1/c", "property": "refractive index and optical absorption", "method": {"name": "r²SCAN+rVV10 by independent particles, moved to HSE06's gap, without excitons, local fields, phonons or spin–orbit coupling", "program": "dft", "known_error": "In our tests on three crystals of molecules or rare-gas atoms the refractive index was 6 to 9% too high, partly because their relaxed cells are denser than the measured ones."}, "notes": ["The onsets rest on HSE06's gap, which is too narrow in such crystals, and leave out excitons, which lower a real edge and so take back much of that error, or reverse it. In our two tests, that gap lay 0.3 and 0.4 eV above the measured edge of absorption.", "Coordinates of k are in the reciprocal axes of the conventional cell.", "The remaining notes are on the crystal's structure and ground state.", "In a crystal of molecules, the gap in r²SCAN+rVV10 was typically 35 to 45% narrower than by G₀W₀ in our tests."], "structure": {"cell": {"a": 4.669, "b": 5.028, "c": 20.583, "beta": 94.04}, "sites": [["C", "4e", 0.0498, 0.1343, 0.0135], ["C", "4e", 0.2682, 0.1133, 0.0718], ["C", "4e", 0.3105, 0.1294, 0.3188], ["C", "4e", 0.3693, 0.1174, 0.5982], ["C", "4e", 0.4089, 0.6398, 0.8442], ["H", "4e", 0.0258, 0.2697, 0.2525], ["H", "4e", 0.1365, 0.749, 0.4728], ["H", "4e", 0.1424, 0.25, 0.9749], ["H", "4e", 0.1764, -0.0002, 0.1109], ["H", "4e", 0.2185, 0.2445, 0.3577], ["H", "4e", 0.1845, 0.0034, 0.613], ["H", "4e", 0.222, 0.7477, 0.3584], ["H", "4e", 0.4539, 0.5021, 0.558], ["H", "4e", 0.4944, 0.2427, 0.3029], ["H", "4e", 0.4584, 0.0024, 0.559], ["H", "4e", 0.5007, 0.748, 0.3051], ["O", "4e", 0.1003, 0.0939, 0.2657]], "relaxed_in": "r²SCAN+rVV10", "starting_structure": "a measured one from the Crystallography Open Database"}, "values": {"refractive_index_at_long_wavelengths": 1.59, "electronic_permittivity": 2.51, "refractive_index_at_589_nm": 1.6, "refractive_index_at_589_nm_by_polarisation": {"at 39° from a": 1.59, "at 43° from c": 1.6, "along b": 1.6}, "birefringence_at_long_wavelengths": 0.015, "birefringence_at_589_nm": 0.015, "abbe_number": 74, "onset_of_direct_absorption_at_1_per_μm_eV": 7.65, "onset_above_band_gap_eV": 0.14, "onset_of_direct_absorption_at_10_per_μm_eV": 8.77, "direct_absorption_at_589_nm_per_μm": 0, "efficiency_of_an_ideal_solar_cell_0.5_μm_thick_by_direct_absorption_percent": 0.0}, "ground_state": {"method": "r²SCAN+rVV10", "program": "dft", "energy_above_hull_meV_per_atom": 69, "magnetic_order": "none"}, "notes_on_the_results": {"notes": ["Every transition is moved up by 1.26 eV, which makes the least direct gap 7.59 eV, as in HSE06. The band gap in HSE06 is 7.51 eV, and without phonons nothing is absorbed between the two.", "The transition across r²SCAN+rVV10's least direct gap, at a point near k = (0.2, 0, 0), is weak: its Kane energy 2|p|²/m is 0.11 eV, as a mean over polarisations. That is summed over the 2 transitions within about 0.03 eV of the lowest. The first transition at that point whose mean Kane energy is 1 eV or more lies 1.20 eV higher.", "Some polarisation reaches 1 per μm at 7.62 eV, and at 7.82 eV all of them do, a spread of 0.20 eV. The first polarisation lies at 15° from c and the last at 40° from a, 39° apart.", "Up to 15 eV, the mean ε₂, smoothed by 0.1 eV, has a peak of 4.1 at 13.2 eV.", "The remaining notes are on the crystal's structure and ground state.", "Its volume ends 10% smaller than in the measured structure from which it began. The calculation leaves out thermal and zero-point expansion."]}, "run_times": {"this_property": ["HSE06 single point with band energies (68 atoms, 18 k-points, bands at 8 k-points): 25 s on 16 vCPUs (AMD EPYC).", "r²SCAN+rVV10 single point with independent-particle optics (68 atoms, 40 k-points, 20-point k-mesh for the optics, 218 bands, k·p interpolation between the k-points): 32 s on 16 vCPUs (AMD EPYC).", "r²SCAN+rVV10 single point with independent-particle optics (68 atoms, 40 k-points, 1 k-point for the optics, 105 empty bands): 27 s on 16 vCPUs (Intel Xeon).", "Together these used 22 vCPU-minutes."]}}